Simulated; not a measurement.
{"formula": "Ag4Cl3F2", "space_group": "C2/c", "property": "Bader charges", "method": {"name": "r²SCAN, with Bader's analysis of the density", "program": "our DFT code", "known_error": "In our tests on over 100 crystals, our DFT code's and VASP's mean charges of an element differed by 0.01 e in the median, and by about 0.3 e at most, in perchlorates, where our DFT code's match a calculation with all the electrons."}, "notes": ["Sites are numbered by element in the order of the structure's list, and are given only where an element's atoms differ by 0.05 e or more.", "A Bader charge is not an oxidation state: in a salt it's usually smaller, and in an alloy it also counts how the atoms share the space.", "Our own script averages the atoms' charges, and gives any maximum of the density on a bond between two like atoms of a non-metal or metalloid to those atoms.", "Electrons between the atoms, as in an electride, count as an atom's unless the density has a maximum there."], "caution": "The crystal's structure or ground state is in some doubt; see the notes after the results.", "structure": {"cell": {"a": 13.141, "b": 7.506, "c": 7.748, "beta": 103.45}, "sites": [["Ag", "8f", 0.1027, 0.169, 0.366], ["Ag", "8f", 0.1867, 0.4496, 0.8664], ["Cl", "4e", 0, 0.4637, 0.25], ["Cl", "8f", 0.1227, 0.1311, 0.0211], ["F", "8f", 0.1963, 0.3659, 0.5986]], "relaxed_in": "r²SCAN", "starting_structure": "a calculated one from the Alexandria database"}, "values": {"mean_charges_e": {"Ag": 0.75, "Cl": -0.53, "F": -0.71}, "charges_of_unlike_sites_e": {"Ag1": 0.67, "Ag2": 0.83, "Cl1": -0.47, "Cl2": -0.56}, "mean_basin_volumes_Å3": {"Ag": 19.2, "Cl": 26.9, "F": 14.0}}, "ground_state": {"method": "r²SCAN", "program": "our DFT code", "energy_above_hull_meV_per_atom": 36, "magnetic_order": "none"}, "notes_on_the_results": {"notes": ["The remaining notes are on the crystal's structure and ground state.", "By the formula's charges, there are holes on its Ag or its anions, which r²SCAN may spread too far. So the real crystal may have moments or a gap, as most other salts with such holes do in our calculations."]}, "run_times": {"this_property": ["Our DFT code, r²SCAN single point with Bader charges (18 atoms, 288 k-points): 36 s on 16 vCPUs (Intel Xeon)."]}}